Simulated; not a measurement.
{"formula": "CsCOF3", "space_group": "P2_1/c", "property": "Seebeck coefficient against doping and temperature", "of": {"carriers": "electrons"}, "method": {"name": "Boltzmann equation at a constant relaxation time, on HSE06's bands with spin–orbit coupling, as our own script fitted them to its levels and r²SCAN's", "program": "The DFT code and BoltzTraP2 26.3.1", "known_error": "In our only tests with gaps over 1 eV in r²SCAN, on three oxides and TiCoSb, whose gaps reach 2.2 eV, it fell short of all 14 measured coefficients, typically by a third. Our checks add no k-points between the lines that a note describes, so a value can occasionally be off by several times what they show, above all where many bands cross near an edge, as in a supercell."}, "notes": ["Each mass is that of one parabolic band with as many electrons and the same conductivity or Seebeck coefficient.", "The values without an axis are for grains of all orientations side by side. In so low a symmetry the axes are the conductivity's principal ones, which are found anew at each doping and temperature.", "While one sign of carrier conducts, the coefficient depends on how the relaxation time changes with energy, and not on its length. The second set of values has scattering in proportion to the density of states, which in doped crystals missed measurements by more, nearly always falling short, and sometimes had the wrong sign.", "The highest power factor is sought among the dopings of 10¹⁷ to 10²¹ per cm³ that give the coefficient the carriers' own sign, and leave the Fermi level within 0.5 eV of the gap.", "Doping only moves the Fermi level in the static crystal's bands, which is crude at 10²¹ per cm³. Phonon drag and polarons are left out, and whether the crystal can be so doped or so heated isn't calculated.", "The remaining notes are on the crystal's structure and ground state.", "The gap of a halide in r²SCAN is typically 25 to 35% too narrow, by our tests."], "structure": {"cell": {"a": 5.906, "b": 7.764, "c": 9.513, "beta": 90.67}, "sites": [["Cs", "4e", 0.2289, 0.1567, 0.1811], ["C", "4e", 0.2397, 0.7062, 0.0645], ["O", "4e", 0.0689, 0.7076, 0.5818], ["F", "4e", 0.2659, 0.6282, 0.9324], ["F", "4e", 0.2746, 0.5668, 0.1582], ["F", "4e", 0.4504, 0.703, 0.5797]], "relaxed_in": "r²SCAN", "starting_structure": "a calculated one from the Materials Project"}, "values": {"net_doping_per_cm3": [1e+18, 1e+19, 1e+20, 1e+21], "seebeck_coefficient_microvolt_per_K": {"300 K": [-414, -222, -73, null], "600 K": [-504, -308, -131, null], "900 K": [-557, -360, -174, null]}, "seebeck_coefficient_with_scattering_by_density_of_states_microvolt_per_K": {"300 K": [-371, -182, -49, null], "600 K": [-458, -263, -95, null], "900 K": [-509, -313, -132, null]}, "seebeck_coefficient_by_axis_microvolt_per_K": {"best conducting": {"300 K": [null, null, -74, null], "600 K": [-504, -308, -131, null], "900 K": [-557, -360, -175, null]}, "second": {"300 K": [null, null, -73, null], "600 K": [-504, -308, -131, null], "900 K": [-557, -360, -174, null]}, "third": {"300 K": [-414, -223, -73, null], "600 K": [-504, -308, -132, null], "900 K": [-557, -360, -174, null]}}, "conductivity_over_relaxation_time_1e18_per_ohm_m_s": {"300 K": [0.051, 0.51, 5.0, null], "600 K": [0.05, 0.5, 4.9, null], "900 K": [0.049, 0.49, 4.8, null]}, "conductivity_over_relaxation_time_by_axis_1e18_per_ohm_m_s": {"best conducting": {"300 K": [null, null, 5.2, null], "600 K": [0.052, 0.52, 5.1, null], "900 K": [0.051, 0.51, 5.0, null]}, "second": {"300 K": [null, null, 5.0, null], "600 K": [0.05, 0.5, 4.9, null], "900 K": [0.049, 0.49, 4.8, null]}, "third": {"300 K": [0.05, 0.5, 4.9, null], "600 K": [0.049, 0.49, 4.8, null], "900 K": [0.048, 0.48, 4.7, null]}}, "fermi_level_above_the_conduction_band_bottom_eV": {"300 K": [-0.06, 0.01, 0.14, null], "600 K": [-0.17, -0.05, 0.12, null], "900 K": [-0.31, -0.13, 0.1, null]}, "conductivity_mass_in_electron_masses": {"300 K": [0.55, 0.55, 0.56, null], "600 K": [0.56, 0.56, 0.57, null], "900 K": [0.57, 0.57, 0.58, null]}, "seebeck_mass_in_electron_masses": {"300 K": [0.54, 0.54, 0.55, null], "600 K": [0.54, 0.54, 0.55, null], "900 K": [0.55, 0.55, 0.55, null]}, "highest_power_factor_over_relaxation_time_1e10_W_per_m_K2_s": {"300 K": 3.1, "600 K": 8.5, "900 K": 15}, "doping_at_that_power_factor_per_cm3": {"300 K": 4e+19, "600 K": 1e+20, "900 K": 2e+20}, "seebeck_coefficient_at_that_power_factor_microvolt_per_K": {"300 K": -128, "600 K": -134, "900 K": -135}, "gap_of_these_bands_eV": 8.0}, "ground_state": {"method": "r²SCAN", "program": "dft", "energy_above_hull_meV_per_atom": 0, "magnetic_order": "none"}, "notes_on_the_results": {"notes": ["The bands are r²SCAN's, corrected by a fit to HSE06's own levels at 36 k-points. Near the edges the fit misses a point that is left out of it by about 2 meV, on average.", "The bands have a gap of 8.00 eV, against a gap of 6.92 eV in r²SCAN with spin–orbit coupling.", "Within 0.3 eV of their bottom, the conduction bands have minima at Γ (one valley).", "The sums count the calculated bands' states within 1.2 eV of the band edges, with BoltzTraP2's limit on the Fermi function's argument (fd._FD_XMAX) set to 60. For the second set, our script finds the mean squared velocity at each energy in bins of 0.005 meV, on up to eight randomly shifted k-meshes.", "BoltzTraP2 interpolated the bands from 354 k-points that symmetry leaves distinct, and misses further points near the edges by about 1 meV. The crystal's lattice planes lie up to 9.5 Å apart, so each k-point near a band edge was put on a line of 12 across the zone, at right angles to those planes. As a check, the sums were repeated with lines of half as many, and with a Fourier series that is smoother from one line to the next, each time with other random shifts. That changes the given tables of Seebeck coefficients and conductivities by 5% or less, with a coefficient's size taken as at least 86 μV/K and at most 500. Any that it changes by over 5%, or doesn't give, is null, as is an axis's coefficient wherever its conductivity is. So is any mass or power factor that rests on one, or itself changes by over 10%, or whose best doping isn't settled.", "A Seebeck coefficient is also null where the Fermi level would lie over 0.5 eV beyond the gap, which wasn't calculated."]}, "run_times": {"this_property": ["r²SCAN+SOC single point with band energies, 5 runs (24 atoms, 24 k-points): from 12 s (bands at 4 k-points) to 79 s (bands at 81 k-points) on 16 vCPUs (AMD EPYC), summing to 3.0 min.", "Gaussian-process model of a hybrid's correction to the bands, 3 runs: 1 to 2 s each on 4 vCPUs (Intel Xeon), summing to 4 s.", "HSE06+SOC single point with band energies, 3 runs (24 atoms, 12 k-points, light settings): from 79 s to 2.2 min (both of those: bands at 9 k-points) on 32 vCPUs, summing to 5.2 min.", "r²SCAN+SOC single point with band energies, 3 runs (24 atoms, 24 k-points, bands at 82 k-points): 64 s to 3.0 min each on 16 vCPUs (Intel Xeon), summing to 6.2 min.", "BoltzTraP2, band interpolation and Boltzmann transport, 3 runs (24 atoms, 10 bands): from 15 s (354 irreducible k-points) to 17 s (240 irreducible k-points) on 4 vCPUs (AMD EPYC), summing to 48 s.", "BoltzTraP2, band interpolation and search for valleys (24 atoms, 10 bands, 114 irreducible k-points): 3 s on 4 vCPUs (AMD EPYC).", "Together these used 5.3 vCPU-hours."]}}